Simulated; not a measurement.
{"formula": "AgMo6Se8", "space_group": "R-3", "property": "Bader charges", "method": {"name": "r²SCAN, with Bader's analysis of the density", "program": "our DFT code", "known_error": "In our tests on over 100 crystals, our DFT code's and VASP's mean charges of an element differed by 0.01 e in the median, and by about 0.3 e at most, in perchlorates, where our DFT code's match a calculation with all the electrons."}, "notes": ["Sites are numbered by element in the order of the structure's list, and are given only where an element's atoms differ by 0.05 e or more.", "A Bader charge is not an oxidation state: in a salt it's usually smaller, and in an alloy it also counts how the atoms share the space.", "Our own script averages the atoms' charges, and gives any maximum of the density on a bond between two like atoms of a non-metal or metalloid to those atoms.", "Electrons between the atoms, as in an electride, count as an atom's unless the density has a maximum there."], "caution": "The crystal's structure or ground state is in some doubt; see the notes after the results.", "structure": {"cell": {"a": 9.807, "c": 11.345}, "sites": [["Ag", "3a", 0, 0, 0], ["Mo", "18f", 0.0151, 0.1645, 0.4017], ["Se", "6c", 0, 0, 0.2244], ["Se", "18f", 0.0118, 0.3785, 0.253]], "relaxed_in": "r²SCAN", "starting_structure": "a calculated one from the Materials Project"}, "values": {"mean_charges_e": {"Ag": 0.45, "Mo": 0.86, "Se": -0.7}, "charges_of_unlike_sites_e": {"Se1": -0.63, "Se2": -0.73}, "mean_basin_volumes_Å3": {"Ag": 21.7, "Mo": 14.0, "Se": 26.1}}, "ground_state": {"method": "r²SCAN", "program": "our DFT code", "energy_above_hull_meV_per_atom": 41, "magnetic_order": "none", "kind_of_order_is_decided_in_this_method": false}, "notes_on_the_results": {"notes": ["The remaining notes are on the crystal's structure and ground state.", "The magnetic order is undecided, since the lowest states are too close to rank with confidence."]}, "run_times": {"this_property": ["Our DFT code, r²SCAN single point with Bader charges (15 atoms, 275 k-points): 13 s on 16 vCPUs (AMD EPYC)."]}}